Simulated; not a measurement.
{"formula": "NiGa", "space_group": "Pm-3m", "property": "vacancy", "of": {"defect": "Ga vacancy", "ends_as": "Ni on Ga's site beside a vacancy of Ni", "charge": 0}, "method": {"name": "r²SCAN supercell, relaxed in a fixed cell", "program": "dft", "known_error": "In 25 pure metals the vacancy's energy was 0.3 eV from the measured one on average and up to 1.1 eV off; no alloy or metallic compound was checked, and of magnetic compounds only two oxides, whose O vacancies were 0.3 and 0.9 eV too high."}, "notes": ["It is in a supercell of 64 atoms that repeats every 10.0 Å.", "In the compound the chemical potential of Ga is at most its element's, and wherever it is lower, the vacancy costs less by as much.", "The remaining notes are on the crystal's structure and ground state.", "A real form can lie above another if it is made at high pressure or temperature. DFT can also misrank two forms, as r²SCAN puts rutile above anatase, and hcp Co above bcc."], "caution": "Some of these results are doubtful; see the notes after them.", "values": {"formation_energy_with_its_atom_put_in_its_element_eV": 0.63, "the_same_with_no_atom_moved_eV": 1.54, "element_as": "α-Ga (space group Cmce)", "change_of_net_moment_muB": 0.0}, "structure": {"cell": {"a": 2.878}, "sites": [["Ni", "1a", 0, 0, 0], ["Ga", "1b", 0.5, 0.5, 0.5]], "relaxed_in": "r²SCAN", "starting_structure": "a measured one from the Crystallography Open Database"}, "ground_state": {"method": "r²SCAN", "program": "dft", "energy_above_hull_meV_per_atom": 41, "magnetic_order": "none"}, "notes_on_the_results": {"notes": ["The energy with no atom moved is rough, since it adds the gain by relaxing as found on the relaxation's coarser k-points.", "Relaxing moves the nearest atoms: 8 Ni by between 2.40 Å inwards and 0.12 Å outwards; 6 Ga by 0.11 to 0.22 Å inwards. One Ni atom moves into the empty site and leaves its own, so the defect is an antisite beside a vacancy of Ni. The distances that shorten by 0.4 Å or more, to under 3.6 Å, are 3 Ni–Ni from 4.07 to 2.54 Å, 1 Ni–Ni from 4.98 to 2.65 Å and 3 Ga–Ni from 4.77 to 2.83 Å.", "The final run's finer k-points lowered the vacancy's energy by 0.26 eV, which is included. A learned potential (PET-OMat) gave DFT its first guess. It also pushed the atoms around this vacancy to look for other minima, and the lowest that it reached in that way led DFT to the form that counts. Such a search can miss a still lower one. Also relaxed: the same site from its first guess, 0.78 eV higher (its largest move is Ga's 0.08 Å). That comparison is only on the relaxation's coarser k-points.", "The remaining notes are on the crystal's structure and ground state.", "The crystal lies 41 meV per atom above another structure of this formula, one built by analogy with a form of NiIn, in space group P6/mmm."]}, "run_times": {"this_property": ["The learned potential PET-OMat, relaxations of a supercell with a vacancy (63 atoms, 1 defect position): 24 s on 16 vCPUs (Intel Xeon).", "r²SCAN relaxation in a fixed cell, 3 runs (3×3×3 k-mesh, 4 steps): from 19 s (63 atoms) to 38 s (64 atoms) on 16 vCPUs (AMD EPYC), summing to 91 s.", "r²SCAN single point, 5 runs (63 atoms): from 28 s (3×3×3 k-mesh, spin-polarised) to 2.1 min (6×6×6 k-mesh) on 16 vCPUs (AMD EPYC), summing to 5.7 min.", "r²SCAN single point, 3 runs: from 4 s (2 atoms, 864 k-points) to 48 s (63 atoms, 3×3×3 k-mesh) on 4 vCPUs (AMD EPYC), summing to 58 s.", "Together these used 2.1 vCPU-hours.", "Its runs, timed or not, include those on the perfect crystal, but not any shared ones behind its element's energy."]}}